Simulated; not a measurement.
{"formula": "MnFeAlSi", "space_group": "I-4m2", "property": "relaxed structure and formation energy", "method": {"name": "r²SCAN", "program": "dft", "known_error": "On magnetic metals in our tests, it missed measured formation enthalpies by 0.08 eV per atom and volumes by 2% on average. Its competing phases and elements may have used any of our builds. Put on one zero, their energies agreed within 0.13 meV per atom in nine of ten, but about one magnetic run in fifty ended in another state."}, "notes": ["A learned potential took the relaxation's first steps, and DFT finished it. No distortion of lower symmetry was looked for, except any that an order of spins or orbitals brings, so the crystal may be unstable against one.", "The hull is built from a list of measured and predicted phases of these elements, in the same method. Most of those were relaxed by a learned potential and then loosely by DFT, which in a few left the potential's cell as it was.", "In our tests the cohesive energies of 22 transition metals missed by 0.4 eV per atom on average, and a compound carries its elements' errors in proportion.", "The states at the Fermi level are averaged over about 0.1 eV.", "Our list of phases has no other structure of this formula, so none was compared.", "r²SCAN puts the magnetic metals Cr, Fe and Co too low in energy beside many of their compounds, so one that has been made can seem unstable, most of all where that element is among its competing phases. In our tests, the formation energies of CoSb, Co₂P, Zr₂Co, HfCo₂, FeGe, FeSi and Cr₃Si lay about 0.1 to 0.2 eV per atom above measured ones, but those of Pt's alloys with Cr or Fe (CrPt₃, FePt, FePt₃ and Fe₃Pt) lay about as far below.", "r²SCAN can give a metal moments that are too large, or that the real one lacks, and can choose the wrong order."], "caution": "Some of these results are doubtful; see the notes after them.", "values": {"formation_energy_eV_per_atom": -0.272, "energy_above_hull_meV_per_atom": 52, "cohesive_energy_eV_per_atom": 4.31, "band_gap_eV": 0.0, "states_at_fermi_level_per_eV_per_atom": 0.32, "unenhanced_sommerfeld_coefficient_mJ_per_K2_per_mol_of_atoms": 0.74, "density_g_per_cm3": 5.58, "volume_Å3_per_atom": 12.35, "magnetic_order": "antiferromagnetic", "kind_of_order_is_decided_in_this_method": true, "net_moment_μB_per_formula_unit": 0.0, "dimensions_of_bonding": 3, "is_polar": false, "nearest_neighbours_Å": {"Fe–Al": 2.59, "Mn–Al": 2.59, "Mn–Si": 2.59}, "neighbours": {"Mn": "4 Al at 2.59 Å, 4 Si at 2.59 Å and 4 Fe at 2.60 Å [cuboctahedron]", "Fe": "4 Al at 2.59 Å, 4 Si at 2.59 Å and 4 Mn at 2.60 Å [cuboctahedron]", "Al": "4 Mn at 2.59 Å, 4 Fe at 2.59 Å and 4 Si at 2.60 Å [cuboctahedron]", "Si": "4 Mn at 2.59 Å, 4 Fe at 2.59 Å and 4 Al at 2.60 Å [cuboctahedron]"}, "shortest_distances_of_other_pairs_Å": {"Mn–Mn": 3.68, "Fe–Fe": 3.68, "Al–Al": 3.68, "Si–Si": 3.68}, "lowest_mixture_of_other_formulas": [{"formula": "Mn3Fe2Si3", "space_group": "P6_3/mcm", "share_of_atoms": 0.571, "formation_energy_eV_per_atom": -0.366, "structure_is_from": "OQMD"}, {"formula": "FeAl2", "space_group": "I4/mmm", "share_of_atoms": 0.321, "formation_energy_eV_per_atom": -0.251, "structure_is_by_analogy": true}, {"formula": "MnAlSi", "space_group": "P4/nmm", "share_of_atoms": 0.107, "formation_energy_eV_per_atom": -0.319, "structure_is_from": "our own calculations"}], "energy_above_that_mixture_meV_per_atom": 52}, "structure": {"cell": {"a": 3.677, "c": 7.307}, "sites": [["Mn", "2a", 0, 0, 0], ["Fe", "2b", 0, 0, 0.5], ["Al", "2c", 0, 0.5, 0.25], ["Si", "2d", 0, 0.5, 0.75]], "relaxed_in": "r²SCAN", "before_relaxation": {"source": "a calculated one from the Alexandria database", "space_group": "F-43m", "cell": {"a": 5.661}, "sites": [["Mn", "4a", 0, 0, 0], ["Fe", "4b", 0.5, 0.5, 0.5], ["Al", "4c", 0.25, 0.25, 0.25], ["Si", "4d", 0.75, 0.75, 0.75]]}}, "notes_on_the_results": {"notes": ["The crystal's relaxation began in space group F-43m with 4 atoms in the primitive cell, and didn't keep that symmetry.", "The formation energy is relative to antiferromagnetic δ-Mn (lower in r²SCAN than its usual form), ferromagnetic bcc Fe, fcc Al and diamond Si.", "Against the structure on which the magnetic orders were first compared, the lowest one's relaxation strains the crystal by up to 20.0%."]}, "run_times": {"relaxation_and_ground_state": ["The learned potential PET-OMat, first guess at the structure, which DFT may not use (4 atoms): 8 s on 4 vCPUs (Intel Xeon).", "r²SCAN single point, 6 runs (spin-polarised): from 17 s (4 atoms, 1,024 k-points, light settings) to 60 s (8 atoms, 512 k-points, light settings) on 4 vCPUs (Intel Xeon), summing to 3.3 min.", "r²SCAN relaxation (4 atoms, 1,024 k-points, spin-polarised, 6 steps): 1.8 min on 4 vCPUs (Intel Xeon).", "r²SCAN relaxation (4 atoms, 17×17×17 k-mesh, spin-polarised, 4 steps): 32 s on 16 vCPUs (Intel Xeon).", "r²SCAN single point, 23 runs: from 3 s (4 atoms, 1,024 k-points, spin-polarised, light settings) to 57 s (16 atoms, 256 k-points, spin-polarised, light settings) on 4 vCPUs, summing to 6.5 min.", "r²SCAN single point, 3 runs (spin-polarised): from 22 s (8 atoms, 3,456 k-points) to 1.8 min (16 atoms, 1,728 k-points) on 16 vCPUs (Intel Xeon), summing to 2.7 min.", "r²SCAN relaxation, 14 runs (spin-polarised): from 6 s (8 atoms, 384 k-points, 2 steps) to 31 s (16 atoms, 200 k-points, 10 steps) on 16 vCPUs, summing to 3.4 min.", "r²SCAN relaxation (4 atoms, 9×9×9 k-mesh, spin-polarised, 6 steps): 13 s on 4 vCPUs (Intel Xeon).", "r²SCAN single point with band energies (8 atoms, 968 k-points, bands at 205 k-points, spin-polarised): 7 s on 16 vCPUs (AMD EPYC).", "Together these used 2.6 vCPU-hours."]}}